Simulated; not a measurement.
{"formula": "NaGdO2", "space_group": "I4_1/amd", "property": "magnetic ordering temperature, exchange couplings and magnons", "method": {"name": "r²SCAN fit to collinear orders' energies, with a classical Monte Carlo", "program": "The DFT code and UppASD 6.0.2", "known_error": "Our tests had too few crystals with such spins to give its error."}, "notes": ["The couplings are from the energies of collinear orders, with the relaxed crystal held. 15 runs were made, in cells of up to 32 atoms. The k-meshes have 24 to 75 points.", "The magnons are from linear spin-wave theory without anisotropy.", "The Curie–Weiss temperature is much rougher than an ordering temperature, and can have the wrong sign where couplings compete.", "A coupling's neighbours are the number of such pairs that an atom of its first site has, on average.", "With the same couplings, quantum spins S would have mean-field and Curie–Weiss temperatures (S + 1)/S times as large as these classical ones.", "The model leaves out the spins' dipolar energy, which matters where they order at a few kelvin.", "The remaining notes are on the crystal's structure and ground state.", "The gap in r²SCAN is typically 20 to 30% too narrow, by our tests.", "r²SCAN can choose the wrong magnetic order, or give one to a crystal that really has none."], "values": {"neel_temperature_K": 8.9, "mean_field_temperature_K": 17, "curie_weiss_temperature_K": -26, "model_keeps_the_order": true, "magnon_bandwidth_meV": 1.6, "fastest_magnon_speed_km_per_s": 0.63, "slowest_magnon_speed_km_per_s": 0.22, "mean_spins_with_what_they_induce_μB": {"Gd": 7.0}, "chief_couplings": [{"pair": "Gd–Gd", "distance_Å": 3.5, "neighbours": 4, "spins": "opposed", "J_meV": -1.39}, {"pair": "Gd–Gd", "distance_Å": 4.65, "neighbours": 4, "spins": "parallel", "J_meV": -0.26}, {"pair": "Gd–Gd", "distance_Å": 5.82, "neighbours": 8, "spins": "opposed", "J_meV": 0.0}, {"pair": "Gd–Gd", "distance_Å": 6.18, "neighbours": 8, "spins": "parallel", "J_meV": 0.0}, {"pair": "Gd–Gd", "distance_Å": 6.58, "neighbours": 4, "spins": "parallel", "J_meV": 0.0}, {"pair": "Gd–Gd", "distance_Å": 7.45, "neighbours": 4, "spins": "opposed", "J_meV": -0.01}]}, "measured": ["The measured magnetic order is antiferromagnetic, at low temperature (quoted by Kelly et al., Physical Review Materials, 2022).", "The measured Néel temperature is 2.4 K (quoted by Kelly et al., Physical Review Materials, 2022).", "A real order can be non-collinear, or repeat over a longer distance than any of the few arrangements that are calculated.", "Measured on NaGdO2 (phase not stated): Curie-Weiss temperature -15 K."], "structure": {"origin_choice": 2, "cell": {"a": 4.652, "c": 10.472}, "sites": [["Na", "4a", 0, 0.75, 0.125], ["Gd", "4b", 0, 0.25, 0.375], ["O", "8e", 0, 0.25, 0.153]], "relaxed_in": "r²SCAN", "starting_structure": "a measured one from the Crystallography Open Database"}, "ground_state": {"method": "r²SCAN", "program": "dft", "energy_above_hull_meV_per_atom": 0, "magnetic_order": "antiferromagnetic"}, "notes_on_the_results": {"notes": ["They are fitted to E = −Σ J e·e over pairs of unit vectors, so a positive J favours parallel spins. There are 6 couplings, out to 7.5 Å, which take in those of longer bonds. The fit misses the energies by 0.00 meV per spin, where those energies span 5.6 meV per spin.", "All of one atom's couplings add up to: Gd +4.50 meV. In such a sum each counts as positive where it favours this order. In the model, parallel spins lie 5.6 meV per spin above this order, with the structure held.", "In the model this order is stable against every small turn, so no spiral, canting or other order lies lower."]}, "run_times": {"this_property": ["r²SCAN single point, 9 runs (spin-polarised): from 8 s (8 atoms, 75 k-points) to 21 s (16 atoms, 50 k-points) on 4 vCPUs (AMD EPYC), summing to 2.1 min.", "r²SCAN single point, 6 runs (32 atoms, spin-polarised): from 10 s to 15 s (both of those: 24 k-points) on 16 vCPUs (AMD EPYC), summing to 66 s.", "UppASD, classical Heisenberg Monte Carlo temperature scan with the model's ground state and spin waves (2 spins and 32 couplings per cell, supercells of some thousands of spins): 34 s on 16 vCPUs (AMD EPYC).", "Together these used 35 vCPU-minutes."]}}